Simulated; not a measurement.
{"formula": "Fe2VGe", "space_group": "Fm-3m", "property": "relaxed structure and formation energy", "method": {"name": "r²SCAN", "program": "dft", "known_error": "On magnetic metals in our tests, it missed measured formation enthalpies by 0.08 eV per atom and volumes by 2% on average. Its competing phases and elements may have used any of our builds. Put on one zero, their energies agreed within 0.13 meV per atom in nine of ten, but about one magnetic run in fifty ended in another state."}, "notes": ["A learned potential took the relaxation's first steps, and DFT finished it. No distortion of lower symmetry was looked for, except any that an order of spins or orbitals brings, so the crystal may be unstable against one.", "The hull is built from a list of measured and predicted phases of these elements, in the same method. Most of those were relaxed by a learned potential and then loosely by DFT, which in a few left the potential's cell as it was.", "In our tests the cohesive energies of 22 transition metals missed by 0.4 eV per atom on average, and a compound carries its elements' errors in proportion.", "The states at the Fermi level are averaged over about 0.1 eV.", "Our list of phases has no other structure of this formula, so none was compared.", "r²SCAN puts the magnetic metals Cr, Fe and Co too low in energy beside many of their compounds, so one that has been made can seem unstable, most of all where that element is among its competing phases. In our tests, the formation energies of CoSb, Co₂P, Zr₂Co, HfCo₂, FeGe, FeSi and Cr₃Si lay about 0.1 to 0.2 eV per atom above measured ones, but those of Pt's alloys with Cr or Fe (CrPt₃, FePt, FePt₃ and Fe₃Pt) lay about as far below.", "r²SCAN can give a metal moments that are too large, or that the real one lacks, and can choose the wrong order."], "caution": "Some of these results are doubtful; see the notes after them.", "structure": {"cell": {"a": 5.75}, "sites": [["Fe", "8c", 0.25, 0.25, 0.25], ["V", "4a", 0, 0, 0], ["Ge", "4b", 0.5, 0.5, 0.5]], "relaxed_in": "r²SCAN", "before_relaxation": {"source": "a calculated one from the Open Quantum Materials Database", "space_group": "Fm-3m", "cell": {"a": 5.713}, "sites": [["Fe", "8c", 0.25, 0.25, 0.25], ["V", "4a", 0, 0, 0], ["Ge", "4b", 0.5, 0.5, 0.5]]}}, "values": {"formation_energy_eV_per_atom": -0.144, "energy_above_hull_meV_per_atom": 62, "cohesive_energy_eV_per_atom": 4.61, "band_gap_eV": 0.0, "states_at_fermi_level_per_eV_per_atom": 0.34, "unenhanced_sommerfeld_coefficient_mJ_per_K2_per_mol_of_atoms": 0.8, "density_g_per_cm3": 8.22, "volume_Å3_per_atom": 11.88, "magnetic_order": "antiferromagnetic", "kind_of_order_is_decided_in_this_method": true, "net_moment_μB_per_formula_unit": 0.0, "dimensions_of_bonding": 3, "is_polar": false, "nearest_neighbours_Å": {"Fe–Ge": 2.49, "Fe–V": 2.49}, "neighbours": {"Fe": "4 V at 2.49 Å, 4 Ge at 2.49 Å and 6 Fe at 2.87 Å", "V": "8 Fe at 2.49 Å and 6 Ge at 2.87 Å", "Ge": "8 Fe at 2.49 Å and 6 V at 2.87 Å"}, "lowest_mixture_of_other_formulas": [{"formula": "V5Ge3", "space_group": "I4/mcm", "share_of_atoms": 0.4, "formation_energy_eV_per_atom": -0.422, "structure_is_from": "the Materials Project"}, {"formula": "Fe9Ge", "space_group": "C2/m", "share_of_atoms": 0.333, "formation_energy_eV_per_atom": -0.05, "structure_is_by_analogy": true}, {"formula": "Fe3Ge", "space_group": "Pm-3m", "share_of_atoms": 0.267, "formation_energy_eV_per_atom": -0.075, "structure_is_from": "the Materials Project"}], "energy_above_that_mixture_meV_per_atom": 62}, "notes_on_the_results": {"notes": ["The formation energy is relative to ferromagnetic bcc Fe, bcc V and diamond Ge.", "The relaxed crystal is itself among the listed phases, one built by analogy.", "In its magnetic order, a distortion strains the crystal by up to 2.6%, which is averaged out in the structure that is given."]}, "run_times": {"relaxation_and_ground_state": ["The learned potential PET-OMat, first guess at the structure, which DFT may not use (4 atoms): 7 s on 4 vCPUs (AMD EPYC).", "r²SCAN single point, 2 runs (4 atoms, spin-polarised): 6 s (6×6×6 k-mesh) and 9 s (8×8×8 k-mesh, light settings) on 4 vCPUs (AMD EPYC).", "r²SCAN relaxation (4 atoms, 9×9×9 k-mesh, spin-polarised, 7 steps): 11 s on 4 vCPUs (AMD EPYC).", "r²SCAN relaxation, 3 runs (spin-polarised): from 8 s (4 atoms, 16×16×16 k-mesh, 4 steps) to 13 s (8 atoms, 392 k-points, 6 steps) on 16 vCPUs (AMD EPYC), summing to 32 s.", "r²SCAN single point, 16 runs: from 5 s (4 atoms, 9×9×9 k-mesh, light settings) to 30 s (8 atoms, 864 k-points, spin-polarised) on 4 vCPUs (AMD EPYC), summing to 2.9 min.", "r²SCAN single point with band energies (8 atoms, 864 k-points, bands at 205 k-points, spin-polarised): 15 s on 16 vCPUs (AMD EPYC).", "Together these used 26 vCPU-minutes."]}}